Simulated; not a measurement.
{"title": "A matched pair for the selective deposition of Mo: Mo(CO)₆, with triazole as the inhibitor, on TiN(100) and on Al₂O₃", "precursor": "Mo(CO)₆ [hexacarbonylmolybdenum]", "inhibitor": "triazole [1,2,4-triazole]", "co-reactant": "H₂ [hydrogen]", "series": ["Selective deposition: Mo(CO)₆ [hexacarbonylmolybdenum], after each inhibitor, on two surfaces. The first is bare TiN(100), and the second is amorphous Al₂O₃ with 7.2 OH per nm²"], "method": "Plane-wave PAW DFT, on periodic slabs. Learned potentials quenched any glass and proposed the poses and paths, and r²SCAN+rVV10 refined the lowest, so it gives the structures, bond lengths and charges. The other functionals' energies are single points on those structures, with hybrids only where the slab has a gap. A lower pose or path may exist, and only a few sorts of first reaction were searched. On a layer those were up to three sorts at what is left of the surface, and one attack on the inhibitor.", "known_errors": "Such calculations failed our test of whether they predict a measured selectivity. A kinetic rule, which we fixed beforehand, turned their energies into a call of growth on one surface, on the other, or with no selectivity. It was right for 22 of 50 published cases (44%), where always saying “no selectivity” is right for 25. Of the 25 selective cases it got 6 and had 3 backwards, and it called 9 of the other 25 selective. Where all the functionals agreed it was right for 19 of 38. On 24 further cases it got 11, as does that same guess. This tests the slabs, the energies and that rule together, and says nothing of any one energy's accuracy. The simpler comparisons of rates that are given here weren't tested themselves, and neither they nor the methods' agreement should be read as a forecast of whether or where a film grows. Each surface is one small, ideal patch, which is taken to stay as it is. A rate is that of the most reactive site that was found, however scarce, so a face with few such sites can seem as reactive as one with many. Steps, grain boundaries, dirt, later reactions, the precursor's decomposition in the gas and the growth of nuclei are left out, so a ratio of first steps' rates isn't a film's selectivity. This method's transition states missed our check against measurements: r²SCAN+rVV10 put 18 of 19, mostly of small molecules on silicon and metals, lower against the gas than experiments do, and was off by 0.38 eV on average (76% of their mean size, or 3.7 decades in a rate at 250 °C), and rev-vdW-DF2 by 0.30 eV (59%). A second check judged r²SCAN+rVV10's mean errors by pass marks that we fixed beforehand. Its measurements are mostly of small molecules, and its desorptions mostly of weakly bound ones, near 200 K. The 55 free-energy barriers to desorption from metals were 22% off, mostly too high, which passes, but is no better than guessing one value for all (rev-vdW-DF2 was 30% off, mostly too low, and misses). Without Au and Ag r²SCAN+rVV10's error is 32%, which would miss. The 31 on bare oxides and graphite were 18% off, which passes (rev-vdW-DF2 was 29% off, and misses). The 20 prefactors of desorption were 1.5 decades off, mostly too high, which only just passes, but is no better than guessing one value for all. The 16 free-energy barriers to a first reaction on metals were 26% off, mostly too low, which misses (rev-vdW-DF2 was 26% off, mostly too low, and misses). The 14 free-energy barriers to a layer's decomposition on metals were 51% off, mostly too high, which misses, and is no better than guessing one value for all (rev-vdW-DF2 was 50% off, and misses). The worst was four times too high, in a perfect layer that left its fragments no free site, and 3 more layers gave no value. The 10 chances that a precursor reacts at a collision were 4.2 decades off, too high in 8, which misses, and is no better than guessing one value for all (rev-vdW-DF2 was 4.0 decades off, too high in 8, and misses). About half of those references are our estimates from the dose that saturates a face, whereas the calculation is for its best site. The 12 chances that H₂ or CH₄ reacts at a collision with a metal were 1.6 decades off, too high in 12, which passes (rev-vdW-DF2 was 1.0 decades off, too high in 10, and passes). The 43 full layers' densities were 27% off, which misses. On metals the outcome was right for 42 of 43 molecules that react on heating, and 18 of 27 that leave whole, which misses. Another 5 of its slowest cases hadn't ended. No rate was checked for a precursor of Mo, Ru or Hf, on a native oxide, or for any precursor on a layer. The Al₂O₃ slab isn't in its lowest form. The values here count from the slab as it was prepared, unless they say otherwise.", "definitions": "Energies are electronic ones, in eV, with no zero-point term. A binding energy, a top and a reaction energy count from the surface and the molecule apart, and are negative where they lie lower. A reaction's top is its highest saddle, or what stands in for one, and its products may lie higher still. Its barrier is that top above the whole molecule's bound state, as it's given. No barrier was searched between that state and the gas or a path's start, so the desorption barrier is taken as the binding's size. A reaction's values are those of the site where its path was followed, and its product may lie lower at another. A table of the fastest reaction's rates takes each method's own fastest at each temperature. But on a layer each reaction's way in from the gas was followed too, and gives the top where it's the harder step. A layer's loss counts from the intact layer, with any co-reactant apart. It's that of one of the better-held molecules, so a weaker one may go sooner, and the last ones later. A method that has no value for it is given r²SCAN+rVV10's in the fates. Those and the uptakes are a freshly dosed layer's, before any co-reactant. A star marks what is bound to the surface, and ·H a molecule or ligand that has taken up a hydrogen.", "rates": {"about": "Rates are by transition-state theory, from each named method's energies on r²SCAN+rVV10's structures, with a value for each temperature. The spread is the range of the methods' logarithms. rev-vdW-DF2 and optB88-vdW are close kin, so their agreement shows little. Gases are ideal, with their translation, rigid rotation, symmetry number and spin. Calculated vibrations are r²SCAN+rVV10's harmonic ones, of the whole molecule and of the surface's light atoms that it engages. A small imaginary one counts as real, and any under 50 cm⁻¹ is raised to that. Estimated vibrations come from a rule of ours, which turns a gas's rigid motions into soft vibrations and is fitted to calculated ones, so their prefactors are only typical ones. On 919 calculated states, most of them outside that fit, it misses the free energy's thermal part by 12% on average (about 13-fold in a rate at 280 °C), and by far more with bulky ligands, so it's shifted to match a like calculated state where there is one. For a bulky precursor that is bonded or reacting on an insulator's layer, that shift instead comes from fits of ours to how tightly its structure is held, made on about 4,000 calculated states. With each face left out in turn, they miss those states' thermal part by 5% on average (about threefold in a rate at 250 °C). They're less sure in the most crowded states, and at a top that is no saddle. On a conductor's layer the same fits are used, and are less sure, since they were made on insulators. They're corrected there by half of their mean miss on the clean face, for that precursor or else for others. Every site is taken to cover 0.2 nm², to match the calculated one, to ignore its neighbours and to trap each molecule that strikes it while it's empty. Desorption follows from that by detailed balance. “At once” marks a constant over kT/h, about 10¹³ s⁻¹, where this theory fails and no spread is given. A reaction's rate is how fast an unreacted site is converted for good, if that were its only reaction. A product can fall back until its by-product leaves, or until a further step uses it up, which is assumed to take a second. Only the time that a site spends unreacted is counted, so a rate can exceed that step's. A layer's group that leaves as a molecule counts as lost only once it's in the gas. An H atom that splits off an arriving molecule on a metal is assumed not to return. The rate includes the wait for a molecule, so it can't exceed the collisions, and methods that all reach that limit may still differ on the barrier. Tunnelling, other conformers and a weakly bound molecule's free gliding are left out, so the spread isn't the whole error. These are single steps on an ideal face, and not rates of growth.", "celsius": [150, 250, 350], "pressures_Pa": {"precursor": 10, "inhibitor": 100, "co-reactant": 100}}, "surfaces": {"TiN(100)": {"is": "bare TiN(100)", "work_function_eV": {"r²SCAN+rVV10": 2.79}}, "Al₂O₃": {"is": "amorphous Al₂O₃ with 7.2 OH per nm²", "note": "This is one patch of 1.1 nm² of one glass, whose sites differ from each other and from other patches'.", "slab's_band_edges_from_the_vacuum_eV": {"r²SCAN+rVV10": {"highest_filled": -6.72, "lowest_empty": -2.14}, "HSE06-D3(BJ)": {"highest_filled": -7.6, "lowest_empty": -1.92}}}}, "precursor_on_the_clean_surfaces": {"TiN(100)": {"cell": "1.16 nm², 104 atoms before the gas, 3×3 k-points and 540 eV", "whole_molecule": {"held_by": "2 bonds between its C and the face's Ti and 4 bonds between its O and the face's Ti", "shortest_distances_Å": {"its C to the face's Ti": 2.12, "its O to the face's Ti": 2.11}, "its_most_stretched_bond": "Mo–C, by 9%", "bader_charge_of_the_bound_molecule_e": -1.31, "binding_energy_eV": {"r²SCAN+rVV10": -1.66, "rev-vdW-DF2": -1.1, "optB88-vdW": -1.33, "spread": "0.56 eV (34%)"}, "vibrations": "calculated", "desorption": {"log10_prefactor_per_second_at_250_C": 19.5, "log10_rate_constant_per_second": {"r²SCAN+rVV10": [0.3, 4.0, 6.5], "rev-vdW-DF2": [7.0, 9.4, 11.0], "optB88-vdW": [4.2, 7.2, 9.1], "spread": [6.7, 5.4, 4.5]}}}, "fastest_reaction_by_r²SCAN+rVV10_at_250_C": {"equation": "Mo(CO)₆ → Mo(CO)₅* + CO* (one of its paths)", "doubts": ["Some of these results are doubtful; see the notes after them."], "sort": "scission of its Mo–CO bond", "bader_charge_of_the_gas's_atoms_at_its_end_e": -1.59, "reaction_energy_eV": {"r²SCAN+rVV10": -2.49, "rev-vdW-DF2": -1.81, "optB88-vdW": -2.11, "spread": "0.68 eV (27%)"}, "vibrations": "calculated", "log10_prefactor_per_second_at_250_C": 13.7, "notes_on_the_results": {"doubts": ["Its saddle is DFT's version of a proposed path's top, and wasn't joined to the reactants and the product, so a higher one may lie on the way.", "Its reaction energy is that of a lower form of the product, to which no way was calculated."]}}, "other_reactions": [{"equation": "Mo(CO)₆ → MoC₆O₆*, with new covalent bonds", "no_result": "DFT followed it, but its top, its product or its rate was unsound, so its values are left out. As calculated it wasn't clearly faster than those that are given, though it might be."}, {"equation": "Mo(CO)₆ → Mo(CO)₅* + CO* (one of its paths)", "doubts": ["Some of these results are doubtful; see the notes after them."], "r²SCAN+rVV10": {"reaction_energy_eV": -2.49}, "notes_on_the_results": {"doubts": ["Its saddle is very loose, or another motion's.", "Its reaction energy is that of a lower form of the product, to which no way was calculated."]}}]}, "Al₂O₃": "It isn't given here."}, "inhibitor_on_the_clean_surfaces": {"TiN(100)": {"cell": "1.16 nm², 104 atoms before the gas, 3×3 k-points and 510 eV", "whole_molecule": {"held_by": "1 bond between its N and the face's Ti and 1 hydrogen bond between its H and the face's N", "shortest_distances_Å": {"its N to the face's Ti": 2.24, "its H to the face's N": 2.14}, "bader_charge_of_the_bound_molecule_e": -0.03, "binding_energy_eV": {"r²SCAN+rVV10": -1.15, "rev-vdW-DF2": -1.03, "optB88-vdW": -1.11, "spread": "0.12 eV (10%)"}, "vibrations": "calculated", "desorption": {"log10_prefactor_per_second_at_250_C": 16.9, "log10_rate_constant_per_second": {"r²SCAN+rVV10": [4.4, 6.8, 8.4], "rev-vdW-DF2": [5.8, 7.9, 9.4], "optB88-vdW": [4.9, 7.2, 8.7], "spread": [1.4, 1.1, 1.0]}}}, "fastest_reaction_by_r²SCAN+rVV10_at_250_C": {"equation": "triazole → C₂H₂N₃* + H*, by N–H scission, with the H going to the face's N", "doubts": ["Some of these results are doubtful; see the notes after them."], "sort": "scission of its N–H bond at the face's N", "lengths_at_its_top_Å": {"N–H, parting": 1.29, "H–N, forming": 1.3}, "bader_charge_of_the_gas's_atoms_at_its_end_e": -0.37, "reaction_energy_eV": {"r²SCAN+rVV10": -1.38, "rev-vdW-DF2": -1.15, "optB88-vdW": -1.25, "spread": "0.23 eV (17%)"}, "vibrations": "calculated", "log10_prefactor_per_second_at_250_C": 12.9, "notes_on_the_results": {"doubts": ["By r²SCAN+rVV10 at 250 °C its H could return within a second, so its rate holds only if that H is carried off.", "Its reaction energy is that of a lower form of the product, to which no way was calculated."]}}, "other_reactions": [{"equation": "triazole → C₂H₂N₃* + H*, by N–H scission, on the face's metal atoms", "r²SCAN+rVV10": {"reaction_energy_eV": -1.84}}, {"equation": "triazole → C₂H₃N₃*, with its ring open", "r²SCAN+rVV10": {"reaction_energy_eV": -2.09}}]}, "Al₂O₃": {"doubts": ["Some of these results are doubtful; see the notes after them."], "whole_molecule": {"held_by": "1 bond between its N and the face's Al and 1 hydrogen bond between its H and the face's O", "shortest_distances_Å": {"its N to the face's Al": 2.02, "its H to the face's O": 1.79}, "its_most_stretched_bond": "N–H, by 4%", "bader_charge_of_the_bound_molecule_e": -0.02, "binding_energy_eV": {"r²SCAN+rVV10": -1.59, "rev-vdW-DF2": -1.46, "optB88-vdW": -1.56, "HSE06-D3(BJ)": -1.58, "ωB97M-V": -1.58, "spread": "0.13 eV (8%)"}, "vibrations": "calculated", "desorption": {"log10_prefactor_per_second_at_250_C": 17.9, "log10_rate_constant_per_second": {"r²SCAN+rVV10": [0.3, 3.7, 5.9], "rev-vdW-DF2": [1.9, 5.0, 7.0], "optB88-vdW": [0.6, 4.0, 6.2], "HSE06-D3(BJ)": [0.5, 3.8, 6.1], "ωB97M-V": [0.4, 3.8, 6.0], "spread": [1.6, 1.3, 1.1]}}}, "fastest_reaction_by_r²SCAN+rVV10_at_250_C": {"equation": "OH* + triazole → C₂H₂N₃* + H₂O", "sort": "condensation of its N–H with the face's O–H group", "lengths_at_its_top_Å": {"N–H, parting": 1.79, "H–O, forming": 1.0, "Al–N, forming": 2.73}, "desorption_barrier_of_the_by_product_eV": {"r²SCAN+rVV10": 0.72, "rev-vdW-DF2": 0.67, "optB88-vdW": 0.71, "HSE06-D3(BJ)": 0.57, "ωB97M-V": 0.68, "spread": "0.15 eV (21%)"}, "vibrations": "calculated", "log10_prefactor_per_second_at_250_C": 12.1, "notes_on_the_results": {"doubts": ["A path with a saddle 0.20 eV lower was passed over, for its poorer product or its other stages."]}}, "other_reactions": [{"equation": "triazole → C₂H₂N₃* + H*, by N–H scission", "r²SCAN+rVV10": {"reaction_energy_eV": -1.04}, "notes_on_the_results": {"doubts": ["At 250 °C its product mostly falls back."]}}], "notes_on_the_results": {"doubts": ["One of the face's protons moved to, or well towards, another atom under the bound molecule. The binding includes that, and no barrier to it was searched for."]}}}, "inhibitor_layers": {"TiN(100)": {"form": "a layer of C₂H₂N₃ from triazole, held by N–Ti bonds (triazole → C₂H₂N₃* + ½ H₂)", "molecules_in_the_cell": 10, "molecules_per_nm2": 5.6, "height_Å": 4.1, "bonds_to_the_face": {"N–Ti": {"for_each_molecule": 2.0, "mean_Å": 2.17}}, "share_of_the_face_hidden_from_above": 0.94, "widest_opening_from_above_Å": 1.1, "widest_opening_with_one_missing_Å": 1.8, "energy_of_adding_the_first_eV": {"r²SCAN+rVV10": -2.02, "rev-vdW-DF2": -1.78, "optB88-vdW": -1.92, "spread": "0.24 eV (12%)"}, "loss_by_H₂": {"equation": "C₂H₂N₃* + H₂ → triazole + H*", "doubts": ["Some of these results are doubtful; see the notes after them."], "note": "In r²SCAN+rVV10 its top is crossed far faster than this, and the rate is set by the escape of what leaves.", "reaction_energy_with_the_by_product_adsorbed_eV": {"r²SCAN+rVV10": 0.7, "rev-vdW-DF2": 0.77, "optB88-vdW": 0.8, "spread": "0.10 eV (14%)"}, "reaction_energy_with_the_by_product_in_the_gas_eV": {"r²SCAN+rVV10": 2.0, "rev-vdW-DF2": 1.84, "optB88-vdW": 2.01, "spread": "0.17 eV (8%)"}, "vibrations": "calculated", "log10_rate_per_molecule_per_second": {"r²SCAN+rVV10": [-15.3, -10.7, -7.5], "rev-vdW-DF2": [-13.4, -9.1, -6.3], "optB88-vdW": [-15.5, -10.8, -7.7], "spread": [2.1, 1.7, 1.4]}, "notes_on_the_results": {"doubts": ["The layer is crowded, in that its weakest molecule gains 0.5 eV less than a lone one in r²SCAN+rVV10. Any one molecule's loss can relieve that, so a fast loss may only thin the layer."]}}}, "Al₂O₃": {"form": "a layer of C₂H₂N₃ from triazole, held by N–Al bonds, in place of some of the face's OH (triazole + OH* → C₂H₂N₃* + H₂O)", "doubts": ["Some of these results are doubtful; see the notes after them."], "molecules_in_the_cell": 3, "molecules_per_nm2": 2.7, "height_Å": 2.0, "bonds_to_the_face": {"N–Al": {"for_each_molecule": 1.3, "mean_Å": 1.97}}, "hydrogen_bonds": {"its N–H to the face's O": {"for_each_molecule": 0.3, "mean_Å": 1.56}, "the face's O–H to its N": {"for_each_molecule": 0.3, "mean_Å": 1.71}}, "share_of_the_face_hidden_from_above": 0.54, "widest_opening_from_above_Å": 5.4, "widest_opening_with_one_missing_Å": 6.7, "face's_protons_left_in_the_cell": {"O–H": 4}, "energy_of_adding_the_first_eV": {"r²SCAN+rVV10": -0.58, "rev-vdW-DF2": -0.54, "optB88-vdW": -0.6, "HSE06-D3(BJ)": -0.68, "ωB97M-V": -0.63, "spread": "0.14 eV (24%)"}, "loss_by_heat": {"equation": "triazole* → triazole", "doubts": ["Some of these results are doubtful; see the notes after them."], "note": "In r²SCAN+rVV10 its top is crossed far faster than this, and the rate is set by the escape of what leaves.", "reaction_energy_with_the_by_product_adsorbed_eV": {"r²SCAN+rVV10": 0.49, "rev-vdW-DF2": 0.66, "optB88-vdW": 0.64, "HSE06-D3(BJ)": 0.46, "ωB97M-V": 0.51, "spread": "0.20 eV (41%)"}, "reaction_energy_with_the_by_product_in_the_gas_eV": {"r²SCAN+rVV10": 1.79, "rev-vdW-DF2": 1.79, "optB88-vdW": 1.95, "HSE06-D3(BJ)": 1.77, "ωB97M-V": 1.85, "spread": "0.18 eV (10%)"}, "vibrations": "calculated", "log10_rate_per_molecule_per_second": {"r²SCAN+rVV10": [-2.4, 1.5, 4.1], "rev-vdW-DF2": [-2.4, 1.5, 4.1], "optB88-vdW": [-4.3, 0.0, 2.8], "HSE06-D3(BJ)": [-2.1, 1.7, 4.3], "ωB97M-V": [-3.2, 0.9, 3.6], "spread": [2.2, 1.7, 1.5]}, "notes_on_the_results": {"doubts": ["Its saddle is very loose, or another motion's."]}}, "loss_by_H₂": {"equation": "C₂H₂N₃* + H₂ → triazole + H*", "reaction_energy_with_the_by_product_in_the_gas_eV": {"r²SCAN+rVV10": 2.83, "rev-vdW-DF2": 2.54, "optB88-vdW": 2.73, "HSE06-D3(BJ)": 2.77, "ωB97M-V": 2.83, "spread": "0.29 eV (10%)"}, "vibrations": "calculated", "log10_rate_per_molecule_per_second": {"r²SCAN+rVV10": [-28.0, -22.0, -17.8], "rev-vdW-DF2": [-27.0, -21.1, -17.1], "optB88-vdW": [-27.9, -21.8, -17.7], "HSE06-D3(BJ)": [-28.2, -22.1, -17.9], "ωB97M-V": [-29.9, -23.5, -19.1], "spread": [2.9, 2.4, 2.0]}}, "notes_on_the_results": {"doubts": ["The layer that we call full hides 54% of the face, not counting the face's own groups, and has an opening 5.4 Å wide. Molecules in another form might fill that.", "A proton moved as the first molecule relaxed, so that its energy is that of C₂H₃N₃, and not quite its equation's.", "Its first molecule's energy is -0.58 eV in r²SCAN+rVV10, where the separate calculation of its reactions on the clean face gave +0.06, at another site or in another pose or cell."]}}}, "precursor_on_a_full_layer": {"TiN(100)": {"cell": "1.78 nm², with 230 atoms in the slab and its layer, 2×2 k-points and a cutoff of 540 eV", "not_searched": ["The clean face's reaction Mo(CO)₆ → MoC₆O₆*, with new covalent bonds wasn't searched here."], "whole_molecule": {"held_by": "no bond or hydrogen bond, going by distances", "shortest_distances_Å": {"its O to an inhibitor's H": 2.44}, "height_of_its_Mo_above_the_undisturbed_layer's_highest_heavy_atom_Å": 3.5, "bader_charge_of_the_bound_molecule_e": -0.01, "binding_energy_eV": {"r²SCAN+rVV10": -0.67, "rev-vdW-DF2": -0.54, "optB88-vdW": -0.74, "spread": "0.20 eV (30%)"}, "vibrations": "estimated", "desorption": {"log10_prefactor_per_second_at_250_C": 16.4, "log10_rate_constant_per_second": {"r²SCAN+rVV10": [9.8, 11.1, 11.9], "rev-vdW-DF2": [11.3, 12.3, 12.9], "optB88-vdW": [8.9, 10.4, 11.3], "spread": [2.4, 1.9, 1.6]}}}}, "Al₂O₃": {"note": "These take the layer as given, though r²SCAN+rVV10 doesn't show it to stay at 150 or 250 or 350 °C.", "whole_molecule": {"held_by": "hydrogen bonding of its O to the face's H", "shortest_distances_Å": {"its O to the face's H": 2.26}, "height_of_its_Mo_above_the_undisturbed_layer's_highest_heavy_atom_Å": 0.9, "bader_charge_of_the_bound_molecule_e": -0.02, "binding_energy_eV": {"r²SCAN+rVV10": -0.79, "rev-vdW-DF2": -0.64, "optB88-vdW": -0.95, "HSE06-D3(BJ)": -0.85, "ωB97M-V": -0.87, "spread": "0.31 eV (39%)"}, "vibrations": "estimated", "desorption": {"log10_prefactor_per_second_at_250_C": 16.4, "log10_rate_constant_per_second": {"r²SCAN+rVV10": [8.4, 9.9, 10.9], "rev-vdW-DF2": [10.1, 11.4, 12.1], "optB88-vdW": [6.4, 8.4, 9.7], "HSE06-D3(BJ)": [7.6, 9.3, 10.4], "ωB97M-V": [7.3, 9.1, 10.3], "spread": [3.7, 3.0, 2.4]}}}, "fastest_reaction_by_r²SCAN+rVV10_at_250_C": {"equation": "Mo(CO)₆ → Mo(CO)₅* + CO", "sort": "loss of its CO to the gas", "lengths_at_its_top_Å": {"Mo–C, parting": 2.74, "Mo–O, forming": 2.75}, "reaction_energy_with_the_by_product_in_the_gas_eV": {"r²SCAN+rVV10": 0.6, "rev-vdW-DF2": 0.77, "optB88-vdW": 0.44, "HSE06-D3(BJ)": 0.53, "ωB97M-V": 0.42, "spread": "0.35 eV (58%)"}, "desorption_barrier_of_the_by_product_eV": {"r²SCAN+rVV10": 0.32, "rev-vdW-DF2": 0.26, "optB88-vdW": 0.35, "HSE06-D3(BJ)": 0.28, "ωB97M-V": 0.31, "spread": "0.09 eV (28%)"}, "vibrations": "calculated and estimated", "log10_prefactor_per_second_at_250_C": 11.9}, "other_reactions": [{"equation": "[C₂H₂N₃]* + Mo(CO)₆ → [C₂H₂N₃]Mo(CO)₅* + CO, where the inhibitor's group is in square brackets", "doubts": ["Some of these results are doubtful; see the notes after them."], "r²SCAN+rVV10": {"reaction_energy_with_the_by_product_in_the_gas_eV": 0.41}, "notes_on_the_results": {"doubts": ["Its saddle wasn't followed down to the reactants and the products."]}}]}}, "precursor_on_a_layer_with_one_molecule_missing": {"TiN(100)": {"cell": "1.78 nm², with 223 atoms in the slab and its layer, 2×2 k-points and a cutoff of 540 eV", "not_searched": ["The clean face's reaction Mo(CO)₆ → MoC₆O₆*, with new covalent bonds wasn't searched here."], "whole_molecule": {"held_by": "no bond or hydrogen bond, going by distances", "shortest_distances_Å": {"its O to the face's Ti": 2.77}, "height_of_its_Mo_above_the_undisturbed_layer's_highest_heavy_atom_Å": 1.6, "bader_charge_of_the_bound_molecule_e": -0.02, "binding_energy_eV": {"r²SCAN+rVV10": -0.95, "rev-vdW-DF2": -0.66, "optB88-vdW": -0.98, "spread": "0.32 eV (34%)"}, "vibrations": "estimated", "desorption": {"log10_prefactor_per_second_at_250_C": 16.4, "log10_rate_constant_per_second": {"r²SCAN+rVV10": [6.4, 8.4, 9.6], "rev-vdW-DF2": [9.8, 11.1, 12.0], "optB88-vdW": [6.1, 8.1, 9.4], "spread": [3.7, 3.0]}}}}, "Al₂O₃": {"note": "These take the layer as given, though r²SCAN+rVV10 doesn't show it to stay at 150 or 250 or 350 °C.", "whole_molecule": {"held_by": "no bond or hydrogen bond, going by distances", "shortest_distances_Å": {"its O to the face's H": 2.36}, "height_of_its_Mo_above_the_undisturbed_layer's_highest_heavy_atom_Å": 0.9, "bader_charge_of_the_bound_molecule_e": -0.04, "binding_energy_eV": {"r²SCAN+rVV10": -0.65, "rev-vdW-DF2": -0.47, "optB88-vdW": -0.76, "HSE06-D3(BJ)": -0.67, "ωB97M-V": -0.68, "spread": "0.29 eV (45%)"}, "vibrations": "estimated", "desorption": {"log10_prefactor_per_second_at_250_C": 16.4, "log10_rate_constant_per_second": {"r²SCAN+rVV10": [9.9, 11.2, 12.0], "rev-vdW-DF2": [12.1, 13.0, "at once"], "optB88-vdW": [8.7, 10.2, 11.2], "HSE06-D3(BJ)": [9.8, 11.1, 11.9], "ωB97M-V": [9.6, 10.9, 11.8], "spread": [3.4, 2.8, null]}}}, "fastest_reaction_by_r²SCAN+rVV10_at_250_C": {"equation": "Mo(CO)₆ → Mo(CO)₅* + CO", "sort": "loss of its CO to the gas", "lengths_at_its_top_Å": {"Mo–C, parting": 2.71, "Mo–O, forming": 2.71}, "reaction_energy_with_the_by_product_in_the_gas_eV": {"r²SCAN+rVV10": 0.32, "rev-vdW-DF2": 0.52, "optB88-vdW": 0.23, "HSE06-D3(BJ)": 0.33, "ωB97M-V": 0.23, "spread": "0.29 eV (91%)"}, "desorption_barrier_of_the_by_product_eV": {"r²SCAN+rVV10": 0.29, "rev-vdW-DF2": 0.25, "optB88-vdW": 0.35, "HSE06-D3(BJ)": 0.31, "ωB97M-V": 0.3, "spread": "0.10 eV (34%)"}, "vibrations": "calculated and estimated", "log10_prefactor_per_second_at_250_C": 12.3}, "other_reactions": [{"equation": "[C₂H₂N₃]* + Mo(CO)₆ → [C₂H₂N₃]Mo(CO)₅* + CO, where the inhibitor's group is in square brackets", "doubts": ["Some of these results are doubtful; see the notes after them."], "r²SCAN+rVV10": {"reaction_energy_with_the_by_product_in_the_gas_eV": 0.17}, "notes_on_the_results": {"doubts": ["Its saddle wasn't followed down to the reactants and the products.", "Other bonds changed too, or an inhibitor was pushed up, and the energies include that."]}}]}}, "comparison": {"about": "These are calculated steps on ideal slabs, and no forecast of whether or where a film grows, even where the methods agree. A rule that we built on such steps called 22 of 50 published cases of selective deposition rightly (44%), where always saying “no selectivity” gets 25. What follows comes from the same states as the rates above. The precursor's uptake is how often an empty site gains it for at least a second. Where the bound molecule stays that long, every collision is assumed to count, less any that a calculated saddle before that state turns back. Otherwise it's the collisions times the chance of its likeliest reaction that leaves its central atom there. It has a range where a product can fall back or carry that atom off, or where the whole molecule, if it ignored its neighbours, would fill most sites but leaves within a second, as the further step that uses that state up takes a second or no time. Where r²SCAN+rVV10 has a by-product leave within that second, its calculated exit is the further step, and gives no range. By our own criterion the inhibitor stays where a lone molecule takes the layer's form within 100 s at 100 Pa, and then can't return to the gas within a second. A form that loses an H to a metal, or an acidic one to a bare metallic nitride's N or a metal's adsorbed O (whose hop to the metal is assumed), stays instead unless it's over 0.2 eV uphill in free energy, with that H adsorbed or gone as H₂ at 0.1 Pa, and always where we lack the H's energy. The layer is then taken to be complete, unless heat removes one of its molecules, or takes one over the top of a scission on a metal (other than a β hydrogen's), within a second, which may only thin it, and the precursor then has no rate. Nor has it where a form that wouldn't last crosses such a top, or loses one of two fragments other than H, sooner than it returns to the gas. Otherwise, where no form stays the surface is taken to be clean, though a few molecules may still break there, and where only another form does, whose layer wasn't calculated, the precursor has no rate. A layer is full by our own cut-off on what a further molecule gains, and a missing molecule's site is as it was before the inhibitor came. Further bonds, cross-links and reactions of a molecule's leftover ligands are left out, and only a few sorts of loss were searched. A form that has given off a by-product is assumed not to return, though on a hydroxylated oxide it might, by taking a neighbouring OH's proton.", "the_inhibitor's_fate": {"TiN(100)": {"note": "These leave out its decomposition, which has no calculated rate.", "r²SCAN+rVV10": ["stays unless it decomposes", "stays unless it decomposes", "stays unless it decomposes"], "rev-vdW-DF2": ["stays unless it decomposes", "stays unless it decomposes", "stays unless it decomposes"], "optB88-vdW": ["stays unless it decomposes", "stays unless it decomposes", "stays unless it decomposes"]}, "Al₂O₃": {"r²SCAN+rVV10": ["has no known fate (its layer's energies and a lone molecule's disagree)", "thins or decomposes", "thins or decomposes"], "rev-vdW-DF2": ["doesn't stay by the paths that were found", "thins or decomposes", "thins or decomposes"], "HSE06-D3(BJ)": ["stays", "thins or decomposes", "thins or decomposes"], "ωB97M-V": ["stays", "thins or decomposes", "thins or decomposes"]}}, "at_250_C": {"the inhibitor": "By r²SCAN+rVV10, on TiN(100) the inhibitor stays unless it decomposes, and on Al₂O₃ it thins or decomposes. On TiN(100) the layer's form lasts only if the H that it loses is carried off. On TiN(100) no rate is given for the layer's loss by heat. On Al₂O₃ heat removes a better-held molecule of the layer in very roughly 10^-2 s (triazole* → triazole, +1.8 eV). What that leaves can differ from the calculated gap. By optB88-vdW, on Al₂O₃ it stays."}}, "run_times": {"about": "Measured hours of all the calculations that this pair draws on, most of which other records share. A card is a GPU.", "programs": ["dft", "dft", "PET-MAD-S 1.6.0", "simple-dftd3 1.7"], "r²SCAN+rVV10": {"core_hours": 2266.94}, "rev-vdW-DF2": {"core_hours": 180.33}, "optB88-vdW": {"core_hours": 207.18}, "HSE06-D3(BJ)": {"core_hours": 54.1, "card_hours": 0.05}, "ωB97M-V": {"core_hours": 188.13, "card_hours": 0.09}, "searches, and other runs": {"core_hours": 705.32, "card_hours": 0.24}}}